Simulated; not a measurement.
{"material": "amorphous Hf₀.₅Sc₀.₅O₁.₅N₀.₁₇ on GaN", "family": "amorphous insulators on GaN and silicon carbide", "design": {"channel": "GaN", "host": "Sc", "guest": "Hf", "share": 0.5, "nitrogen": 0.1}, "what": "one cell of amorphous Hf₀.₅Sc₀.₅O₁.₅N₀.₁₇", "formula": "Hf19Sc19N7O56", "method": "Quenched from the melt with the learned potential PET-MAD, which also gave the vibrations, and relaxed with its cell in r²SCAN (our DFT code). The gap with vibrations is from one snapshot, so its difference from the gap at rest is noisy. A gap is at Γ. It passes over one filled level for every 20 anions, and up to as many empty ones that are spread over fewer than ten atoms. The optical permittivity is from r²SCAN in VASP.", "check_against_measurements": {"summary": "Barriers for holes were compared with 18 photoemission values from three groups, mostly of simple oxides on GaN. A change of insulator within one group's values was 0.63 eV off, against 1.03 eV for predicting no change, but among the metal oxides alone it was hardly better than predicting no change. Barriers for electrons failed the same check (1.6 eV off, no better than no change), and oxynitrides, the interface's own dipole and the other properties are unchecked.", "properties": {"barrier for holes": {"bar": "missed, with an error in a change of 0.63 eV, where 0.5 was allowed and predicting no change gives 1.03", "least_change_taken_as_resolved": "0.65 eV"}}, "failed": {"barrier for electrons": "an error in a change of 1.63 eV, against a bar of 0.50 and 1.60 for predicting no change"}}, "known_limit": "Against 12 measured cases on GaN and SiC, ten of this method's conduction edges were within about 0.8 eV, as often high as low. MgO's was about 3 eV too low, and that of an oxide of Al and Ti 1.5 eV too high. So a change in the barrier for electrons between insulators was no better than predicting none.", "caveats": ["By our own rule, a cell is partly crystallised if its cations' strongest Bragg peak is over half a perfect crystal's. Glassy ones have 0.15 to 0.4 of it, and some lie between.", "The hybrid's gaps of these glasses can miss those of real films by about 2 eV either way. Silica's is 9.9 eV against a measured 8.9 (Afanas'ev and Stesmans, 2000), and MgO's barriers on GaN are 2.3 eV for holes and 0.1 for electrons, against a measured 1.2 and 2.8 (Supardan and colleagues, 2019)."], "quench_ps": 13.8, "partly_crystallised": false, "density_g_cm3": 6.813, "optical_permittivity_zz": 4.464, "gap_ev": {"r2scan": 3.681, "hse06": 4.628, "dielectric_dependent_pbe0": 5.158, "dielectric_dependent_pbe0_with_vibrations": 4.649}, "cations": {"Hf": {"anions_around": 6.263, "median_bond_angstrom": 2.136}, "Sc": {"anions_around": 5.842, "median_bond_angstrom": 2.125}}, "largest_force_left_ev_angstrom": 0.028, "structure_from_learned_potential": {"lattice_angstrom": [[10.846, 0.0, 0.0], [0.0, 10.846, 0.0], [0.0, 0.0, 10.846]], "sites_fractional": [["O", 0.2987, 0.9222, 0.8556], ["O", 0.5233, 0.4314, 0.068], ["O", 0.1811, 0.7173, 0.5498], ["O", 0.1443, 0.957, 0.594], ["Hf", 0.9845, 0.1008, 0.3186], ["Sc", 0.3543, 0.4608, 0.1519], ["N", 0.3231, 0.2912, 0.2705], ["Sc", 0.6262, 0.7772, 0.9311], ["O", 0.0121, 0.5203, 0.8396], ["O", 0.5239, 0.0438, 0.7846], ["Hf", 0.2725, 0.8555, 0.6832], ["O", 0.4221, 0.5449, 0.535], ["Sc", 0.2152, 0.9239, 0.1982], ["O", 0.6649, 0.8109, 0.5197], ["O", 0.9238, 0.8746, 0.6063], ["Hf", 0.8535, 0.555, 0.9637], ["Hf", 0.5542, 0.9106, 0.6303], ["Hf", 0.193, 0.217, 0.1193], ["O", 0.3152, 0.0818, 0.0871], ["Hf", 0.9417, 0.1159, 0.007], ["O", 0.3397, 0.2548, 0.5339], ["Sc", 0.2974, 0.7597, 0.968], ["Sc", 0.4881, 0.1876, 0.661], ["Hf", 0.4038, 0.5908, 0.7436], ["O", 0.7114, 0.5293, 0.3615], ["O", 0.0548, 0.2606, 0.9904], ["O", 0.8569, 0.1293, 0.6739], ["O", 0.5241, 0.4704, 0.777], ["O", 0.0776, 0.0541, 0.1416], ["N", 0.6794, 0.8741, 0.7672], ["Sc", 0.675, 0.4193, 0.6849], ["N", 0.4687, 0.533, 0.2978], ["O", 0.8359, 0.3947, 0.5899], ["Hf", 0.5793, 0.6556, 0.4455], ["N", 0.8505, 0.7174, 0.8641], ["O", 0.9421, 0.635, 0.6152], ["O", 0.2048, 0.5239, 0.2881], ["O", 0.5813, 0.3202, 0.5407], ["O", 0.0973, 0.189, 0.46], ["N", 0.7647, 0.1604, 0.955], ["Sc", 0.3953, 0.0791, 0.9069], ["Sc", 0.0031, 0.0249, 0.7048], ["Hf", 0.2235, 0.3058, 0.6748], ["Hf", 0.0374, 0.8321, 0.4576], ["O", 0.5684, 0.2749, 0.3097], ["O", 0.9599, 0.4425, 0.3483], ["O", 0.9035, 0.9339, 0.3488], ["Sc", 0.6905, 0.0503, 0.0989], ["O", 0.6987, 0.5978, 0.5971], ["Hf", 0.6448, 0.3174, 0.958], ["Sc", 0.2571, 0.0696, 0.4682], ["O", 0.7589, 0.4137, 0.104], ["O", 0.536, 0.1713, 0.0467], ["O", 0.0843, 0.2013, 0.7119], ["O", 0.3445, 0.2092, 0.7866], ["O", 0.0672, 0.268, 0.2436], ["O", 0.642, 0.7351, 0.271], ["O", 0.9199, 0.6949, 0.1265], ["Sc", 0.1382, 0.4399, 0.9477], ["Hf", 0.9497, 0.8305, 0.9774], ["O", 0.2518, 0.4642, 0.7759], ["O", 0.4575, 0.6927, 0.895], ["O", 0.6153, 0.0758, 0.565], ["Hf", 0.1009, 0.577, 0.6838], ["O", 0.1304, 0.9766, 0.3638], ["O", 0.859, 0.1648, 0.1819], ["Sc", 0.2966, 0.6522, 0.4031], ["O", 0.1586, 0.7581, 0.3035], ["Hf", 0.4513, 0.3778, 0.4154], ["Sc", 0.9094, 0.3554, 0.1943], ["O", 0.4347, 0.7713, 0.3961], ["Sc", 0.9517, 0.2583, 0.5786], ["O", 0.2256, 0.6973, 0.7857], ["O", 0.4343, 0.7613, 0.6548], ["O", 0.7579, 0.4388, 0.8611], ["Sc", 0.8216, 0.7985, 0.2517], ["O", 0.6897, 0.6381, 0.0407], ["N", 0.1142, 0.4286, 0.567], ["Hf", 0.8626, 0.5361, 0.4732], ["O", 0.3638, 0.0148, 0.3115], ["Sc", 0.5006, 0.8663, 0.2418], ["O", 0.9201, 0.7011, 0.3832], ["O", 0.2332, 0.5837, 0.0469], ["O", 0.6239, 0.2541, 0.7784], ["O", 0.856, 0.1923, 0.4229], ["O", 0.1233, 0.7983, 0.0551], ["Sc", 0.6765, 0.1688, 0.4219], ["Hf", 0.0984, 0.6386, 0.1696], ["Sc", 0.1378, 0.371, 0.3833], ["Hf", 0.4522, 0.155, 0.2167], ["O", 0.6068, 0.0408, 0.2722], ["Hf", 0.6296, 0.5364, 0.1835], ["O", 0.2783, 0.3448, 0.0229], ["O", 0.3776, 0.9939, 0.5944], ["O", 0.0047, 0.4843, 0.0834], ["O", 0.3569, 0.8185, 0.1358], ["O", 0.84, 0.9272, 0.0914], ["Hf", 0.7978, 0.7571, 0.6752], ["O", 0.5846, 0.9026, 0.0592], ["Sc", 0.7181, 0.0832, 0.7853], ["N", 0.9835, 0.984, 0.881]]}, "structure_after_r2scan": {"lattice_angstrom": [[10.97, -0.289, -0.019], [-0.289, 10.921, -0.077], [-0.019, -0.077, 10.668]], "sites_fractional": [["O", 0.3011, 0.9197, 0.8599], ["O", 0.5222, 0.4201, 0.0656], ["O", 0.1822, 0.7205, 0.5489], ["O", 0.1487, 0.9577, 0.6007], ["Hf", 0.9803, 0.0971, 0.3237], ["Sc", 0.3542, 0.4629, 0.1471], ["N", 0.3212, 0.2937, 0.2686], ["Sc", 0.6345, 0.7746, 0.9329], ["O", 0.0099, 0.5238, 0.8399], ["O", 0.5221, 0.0383, 0.7839], ["Hf", 0.2741, 0.8562, 0.6836], ["O", 0.4179, 0.5462, 0.5335], ["Sc", 0.2155, 0.928, 0.1989], ["O", 0.6662, 0.8103, 0.5206], ["O", 0.9249, 0.8783, 0.601], ["Hf", 0.8555, 0.5582, 0.9625], ["Hf", 0.5556, 0.9086, 0.6281], ["Hf", 0.1907, 0.2174, 0.1232], ["O", 0.3092, 0.087, 0.0859], ["Hf", 0.9386, 0.1098, 0.0057], ["O", 0.3383, 0.2515, 0.535], ["Sc", 0.3004, 0.7602, 0.9695], ["Sc", 0.4843, 0.1805, 0.6571], ["Hf", 0.4033, 0.5921, 0.7448], ["O", 0.7091, 0.5292, 0.3597], ["O", 0.0419, 0.2654, 0.0037], ["O", 0.8618, 0.1303, 0.6783], ["O", 0.5241, 0.4792, 0.7653], ["O", 0.0739, 0.0537, 0.144], ["N", 0.6836, 0.8773, 0.7661], ["Sc", 0.6733, 0.42, 0.685], ["N", 0.4694, 0.5331, 0.295], ["O", 0.8333, 0.3949, 0.5878], ["Hf", 0.581, 0.6536, 0.4424], ["N", 0.8492, 0.7184, 0.8605], ["O", 0.9481, 0.6414, 0.6083], ["O", 0.203, 0.5267, 0.2891], ["O", 0.5765, 0.3176, 0.5405], ["O", 0.0917, 0.1848, 0.4684], ["N", 0.7647, 0.1582, 0.9545], ["Sc", 0.3968, 0.0788, 0.9075], ["Sc", 0.0067, 0.0305, 0.7017], ["Hf", 0.2288, 0.3084, 0.6796], ["Hf", 0.0376, 0.8283, 0.4568], ["O", 0.5651, 0.2801, 0.3075], ["O", 0.9558, 0.4372, 0.3479], ["O", 0.9028, 0.9257, 0.3455], ["Sc", 0.6922, 0.049, 0.1027], ["O", 0.7035, 0.5982, 0.593], ["Hf", 0.6493, 0.31, 0.9617], ["Sc", 0.2535, 0.0705, 0.4731], ["O", 0.7589, 0.4085, 0.1083], ["O", 0.5372, 0.1611, 0.045], ["O", 0.0855, 0.2113, 0.7223], ["O", 0.3461, 0.2051, 0.7857], ["O", 0.065, 0.2652, 0.2488], ["O", 0.6431, 0.7333, 0.2703], ["O", 0.9246, 0.695, 0.1175], ["Sc", 0.1301, 0.4388, 0.9496], ["Hf", 0.9569, 0.8326, 0.9732], ["O", 0.2515, 0.4669, 0.7821], ["O", 0.4598, 0.6933, 0.9002], ["O", 0.6202, 0.0775, 0.5671], ["Hf", 0.0993, 0.5789, 0.6832], ["O", 0.1259, 0.9763, 0.3653], ["O", 0.8556, 0.1553, 0.1837], ["Sc", 0.2978, 0.6561, 0.4054], ["O", 0.1652, 0.7613, 0.3046], ["Hf", 0.4478, 0.3769, 0.4127], ["Sc", 0.9139, 0.3472, 0.1853], ["O", 0.4422, 0.7722, 0.3987], ["Sc", 0.9513, 0.2639, 0.5835], ["O", 0.2255, 0.6973, 0.7865], ["O", 0.4317, 0.7638, 0.6583], ["O", 0.7549, 0.4383, 0.8623], ["Sc", 0.8226, 0.7922, 0.2424], ["O", 0.6938, 0.6342, 0.0415], ["N", 0.1165, 0.4267, 0.5715], ["Hf", 0.86, 0.5353, 0.4691], ["O", 0.3582, 0.0212, 0.3155], ["Sc", 0.5056, 0.8657, 0.2436], ["O", 0.9246, 0.6955, 0.3709], ["O", 0.2319, 0.5858, 0.0483], ["O", 0.6201, 0.2542, 0.7793], ["O", 0.8537, 0.1886, 0.4258], ["O", 0.128, 0.7995, 0.0544], ["Sc", 0.6742, 0.1779, 0.4236], ["Hf", 0.0993, 0.6415, 0.1697], ["Sc", 0.1325, 0.3765, 0.385], ["Hf", 0.4496, 0.1553, 0.2153], ["O", 0.5998, 0.0472, 0.2739], ["Hf", 0.6305, 0.5289, 0.1812], ["O", 0.2679, 0.3471, 0.0202], ["O", 0.3814, 0.9938, 0.5906], ["O", 0.0024, 0.487, 0.0842], ["O", 0.3581, 0.8279, 0.1383], ["O", 0.8416, 0.9248, 0.0817], ["Hf", 0.7978, 0.761, 0.6717], ["O", 0.5924, 0.894, 0.066], ["Sc", 0.7151, 0.0859, 0.7789], ["N", 0.9954, 0.986, 0.879]]}, "run_times": ["r²SCAN and HSE06 on the channel's crystal in our DFT code (4 atoms): 11 s on 16 vCPUs (Intel Xeon).", "melt, quench and vibrations of the glass with PET-MAD, 6 runs (101 atoms): 1,598 to 2,360 s each on 4 vCPUs (AMD EPYC).", "r²SCAN relaxation of the glass in our DFT code, 6 runs (101 atoms): 128 to 354 s each on 16 vCPUs (AMD EPYC, Intel Xeon).", "levels of the glass in our DFT code, once with HSE06 and twice with dielectric-dependent PBE0, 6 runs (101 atoms): 364 to 923 s each on 16 vCPUs (AMD EPYC, Intel Xeon).", "melt and quench of the insulator on the channel with PET-MAD, 10 runs (283 atoms): 677 to 1,950 s each on 16 vCPUs (AMD EPYC, Intel Xeon).", "r²SCAN relaxation of the stack in our DFT code, 10 runs (373 atoms): 375 to 1,369 s each on 16 vCPUs (AMD EPYC, Intel Xeon)."]}